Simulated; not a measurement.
{"formula": "Nb2AlC", "space_group": "P6_3/mmc", "property": "the phonon spectrum, its stability, and the vibrational entropy and zero-point energy", "method": {"name": "harmonic phonons, starting from the crystal as relaxed in r²SCAN", "program": "dft", "settings": {"functional": "PBEsol"}, "run_in": "PBEsol", "as_run": ["The crystal was first relaxed again in that method, from 14.55 to 14.33 Å³ per atom."], "by_quantity": ["standard entropy: PBEsol, harmonic, at 298 K, on the crystal relaxed again in that", "heat capacity: PBEsol, harmonic, at constant volume, at 298 K, on the crystal relaxed again in that", "highest phonon at Γ without LO–TO splitting: PBEsol, harmonic, on the crystal relaxed again in that"], "in_general": "Force constants come from frozen waves, after relaxing the crystal again if the functional is another, and the LO–TO splitting from Born charges. Anharmonicity is left out, so a structure that heat keeps stable can have imaginary modes. Soft modes depend strongly on the cell, and therefore on the functional. Nine in ten simple crystals' entropies lie within 6% of measured ones (76 tests; CRC Handbook; Robie and Hemingway, 1995). The DFT code gives the forces and Born charges. Our own scripts find the force constants and frequencies at the calculated wavevectors. phonopy interpolates between them, and the scripts sum over its modes."}, "notes": ["Dispersion: every mode's frequency in cm⁻¹ along three lines from Γ, in the reciprocal axes of the conventional cell, up to the wave that doubles the primitive cell. A point with * is interpolated."], "structure": {"cell": {"a": 3.104, "c": 13.954}, "sites": [["Nb", "4f", "1/3", "2/3", 0.5894], ["Al", "2c", "1/3", "2/3", 0.25], ["C", "2a", 0, 0, 0]], "relaxed_in": "r²SCAN", "starting_structure": "a calculated one from the Materials Project"}, "values": {"has_no_imaginary_phonon_by_PBEsol": true, "lowest_optical_phonon_at_Γ_(negative_if_imaginary)_by_PBEsol_in_cm⁻¹": 84, "highest_phonon_at_Γ_without_the_LO_shift_by_PBEsol_in_cm⁻¹": 655, "lowest_phonon_among_the_waves_that_double_the_cell_(negative_if_imaginary)_by_PBEsol_in_cm⁻¹": 54, "most_imaginary_phonon_(negative_or_0_if_there_is_none)_by_PBEsol_in_cm⁻¹": 0, "top_of_the_phonon_spectrum_by_PBEsol_in_cm⁻¹": 658, "mean_phonon_frequency_by_PBEsol_in_cm⁻¹": 324, "ratio_of_the_lowest_phonon_gap's_upper_edge_to_its_lower_(1_if_there_is_no_gap)_by_PBEsol": 1.13, "zero-point_energy_by_PBEsol_in_meV_per_atom": 60.3, "vibrational_entropy_at_298_K_by_PBEsol_in_J/(K·mol_of_atoms)": 20.6, "harmonic_heat_capacity_at_298_K_by_PBEsol_in_J/(K·mol_of_atoms)": 19.9}, "notes_on_the_results": {"notes": ["Harmonic phonons with PBEsol, by frozen waves at 8 distinct wavevectors, interpolated by phonopy from a superlattice that is at least 12 Å across. The crystal was first relaxed again in that method, from 14.55 to 14.33 Å³ per atom. The electrons are smeared by 0.15 eV, which weakens any anomaly that comes from the Fermi surface.", "Structure in PBEsol: {\"group\": \"P6_3/mmc\", \"cell\": {\"a\": 3.092, \"c\": 13.847}, \"sites\": [[\"Nb\", \"4f\", \"1/3\", \"2/3\", 0.5888], [\"Al\", \"2c\", \"1/3\", \"2/3\", 0.25], [\"C\", \"2a\", 0, 0, 0]]} Neighbours: Nb has 3 C at 2.17 Å, 3 Al at 2.86 Å and 9 Nb (3 at 3.04 and 6 at 3.09 Å). Al has 6 Nb at 2.86 Å and 6 Al at 3.09 Å [anticuboctahedron]. C has 6 Nb at 2.17 Å [CNb₆ octahedron].", "Stability: no mode is imaginary at the wavevectors that were calculated, and the interpolation finds none between them, though it can miss a weak instability to a uniform strain.", "At Γ the optical modes are at 84 (×2), 124, 149 (×2), 183 (×2), 186 (×2), 199 (×2), 224, 260, 346, 348, 638, 640, 655 (×2) and 655 (×2) cm⁻¹. The whole spectrum's top is 658 cm⁻¹.", "On the zone's boundary, where a wave doubles the cell, the lowest mode at each point is 54 cm⁻¹ at A, 154 cm⁻¹ at M and 156 cm⁻¹ at L. The softest has 86% of its kinetic energy on Nb, and moves the atoms mostly perpendicular to c.", "Branches, with each element's share of their kinetic energy: 16 from 0 to 297 cm⁻¹ (72% Nb, 27% Al); 2 from 335 to 348 cm⁻¹ (87% Al, 13% Nb); 6 from 612 to 658 cm⁻¹ (96% C). The widest gap between them spans 264 cm⁻¹. The lowest gap runs from 297 to 335 cm⁻¹, and the frequency of its upper edge is 1.13 times that of its lower edge.", "The mean frequency is 324 cm⁻¹. By element it is 217 for Nb, 244 for Al and 619 for C. At 298 K the root-mean-square displacement along one axis, averaged over all directions, is 0.052 Å for Nb, 0.082 Å for Al and 0.061 Å for C.", "The zero-point energy is 60.3 meV per atom, and the vibrational free energy, with it, is 32 meV per atom at 298 K, −58 at 600 K and −235 at 1000 K. At 298 K the entropy is 20.6 and the heat capacity at constant volume 19.9 J/(K·mol of atoms), which is 80% of 3R. These leave out anharmonicity, thermal expansion and the electrons' part.", "Along (ζ, 0, 0), ζ = 0: 0 (×3), 84 (×2), 124, 149 (×2), 183 (×2), 186 (×2), 199 (×2), 224, 260, 346, 348, 638, 640, 655 (×2), 655 (×2); ζ = 1/8*: 62, 72, 96, 104, 105, 108, 152, 179, 185, 189, 189, 197, 202, 216, 239, 263, 343, 346, 635, 635, 644, 645, 649, 650; ζ = 1/4: 111, 114, 135, 143, 158, 168, 183, 189, 194, 205, 206, 207, 216, 247, 261, 279, 337, 342, 620, 621, 637, 639, 644, 646; ζ = 3/8*: 145, 148, 160, 179, 185, 195, 199, 201, 211, 213, 234, 235, 256, 269, 274, 296, 336, 340, 619, 620, 639, 639, 651, 651; ζ = 1/2: 154, 158, 177, 180, 196, 199, 207, 210, 213, 224, 242, 253, 274, 277, 288, 295, 337, 342, 612, 613, 650, 651, 656, 658.", "Along (ζ, ζ, 0), ζ = 0: as above; ζ = 1/6*: 112, 141, 144, 167, 168, 180, 195, 196, 199, 205, 209, 221, 225, 251, 264, 282, 336, 340, 628, 629, 635, 636, 637, 638; ζ = 1/4: 144, 170, 190, 197, 204, 206, 209, 220, 225, 233, 237, 242, 259, 265, 272, 290, 335, 339, 621, 623, 640, 641, 653, 654; ζ = 1/3*: 160 (×2), 206, 214 (×2), 222, 228, 234 (×2), 241 (×2), 245, 273, 273 (×2), 274, 337 (×2), 623, 625, 651 (×2), 651 (×2); ζ = 1/2: 154, 158, 177, 180, 196, 199, 207, 210, 213, 224, 242, 253, 274, 277, 288, 295, 337, 342, 612, 613, 650, 651, 656, 658.", "Along (0, 0, ζ), ζ = 0: as above; ζ = 1/8*: 14 (×2), 20, 82 (×2), 121, 151 (×2), 180 (×2), 188 (×2), 199 (×2), 227, 259, 346, 348, 638, 640, 655 (×2), 655 (×2); ζ = 1/4*: 28 (×2), 41, 75 (×2), 111, 155 (×2), 176 (×2), 191 (×2), 199 (×2), 232, 257, 346, 347, 638, 640, 655 (×2), 655 (×2); ζ = 3/8*: 42 (×2), 60, 66 (×2), 96, 160 (×2), 171 (×2), 194 (×2), 197 (×2), 239, 252, 346, 347, 639, 639, 655 (×2), 655 (×2); ζ = 1/2: 54 (×4), 79 (×2), 165 (×4), 196 (×4), 246 (×2), 346 (×2), 639 (×2), 655 (×4)."]}, "run_times": {"this_calculation": ["PBEsol single point, 3 runs (8 atoms): from 13 s (128 k-points) to 22 s (1,024 k-points) on 4 vCPUs (Intel Xeon), summing to 53 s.", "PBEsol single point, 32 runs: from 8 s (8 atoms, 1,024 k-points) to 2.3 min (32 atoms, 256 k-points) on 16 vCPUs, summing to 24 min.", "PBEsol relaxation, 2 runs (8 atoms): 13 s (432 k-points, 6 steps) and 34 s (1,024 k-points, 4 steps) on 4 vCPUs (Intel Xeon).", "phonopy, phonon spectrum and thermal properties from given force constants (8 atoms): 2 s on 4 vCPUs (AMD EPYC).", "phonopy, phonon dispersion from given force constants (8 atoms): 1 s on 4 vCPUs (AMD EPYC).", "Together these used 6.5 vCPU-hours."]}}